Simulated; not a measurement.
{"formula": "Ba3GaAlSn2", "space_group": "Imm2", "property": "relaxed structure and formation energy", "method": {"name": "r²SCAN", "program": "dft", "known_error": "On alloys and other crystals with few anions or none in our tests, it missed measured formation enthalpies by 0.05 eV per atom and volumes by 1.5% on average. Its competing phases and elements may have used any of our builds. Put on one zero, their energies agreed within 0.13 meV per atom in nine of ten, but about one magnetic run in fifty ended in another state."}, "notes": ["A learned potential took the relaxation's first steps, and DFT finished it. No distortion of lower symmetry was looked for, except any that an order of spins or orbitals brings, so the crystal may be unstable against one.", "The values with spin–orbit coupling rest on a further run, with no atom moved. All the others leave it out.", "The hull is built from a list of measured and predicted phases of these elements, in the same method. Most of those were relaxed by a learned potential and then loosely by DFT, which in a few left the potential's cell as it was.", "The states at the Fermi level are averaged over about 0.1 eV.", "A label such as Ba1 counts that element's sites, in the structure's order.", "Our list of phases has no other structure of this formula, so none was compared.", "r²SCAN puts grey tin, the reference for Sn, about 0.1 eV per atom too far below white tin, the metal (against the real difference in Mehl et al., arXiv:2010.07168). So a metal's formation energy can be about 0.1 eV too high for each Sn atom, as our fit to measured intermetallics also finds, with a wide scatter. That changes its energy above the hull only where elemental Sn is a competing phase."], "values": {"formation_energy_eV_per_atom": -0.694, "energy_above_hull_meV_per_atom": 0, "cohesive_energy_eV_per_atom": 3.42, "band_gap_eV": 0.0, "states_at_fermi_level_per_eV_per_atom": 0.33, "unenhanced_sommerfeld_coefficient_mJ_per_K2_per_mol_of_atoms": 0.78, "density_g_per_cm3": 4.98, "volume_Å3_per_atom": 35.56, "magnetic_order": "none", "formation_energy_with_spin_orbit_eV_per_atom": -0.695, "band_gap_with_spin_orbit_eV": 0.0, "states_at_fermi_level_with_spin_orbit_per_eV_per_atom": 0.33, "dimensions_of_bonding": 3, "is_polar": true, "nearest_neighbours_Å": {"Ga–Al": 2.48, "Al–Sn": 2.76, "Ga–Sn": 2.77, "Ba–Ga": 3.6, "Ba–Sn": 3.61}, "neighbours": {"Ba1": "2 Ga at 3.60 Å, 5 Sn (4 at 3.61 and 1 at 3.81 Å) and 8 Ba (2 at 4.33, 4 at 4.50 and 2 at 4.60 Å)", "Ba2": "5 Sn (4 at 3.63 and 1 at 3.76 Å), 2 Al at 3.64 Å and 8 Ba (2 at 4.43, 4 at 4.50 and 2 at 4.60 Å)", "Ba3": "4 Ga at 3.70 Å, 4 Al at 3.72 Å, 4 Sn (2 at 3.80 and 2 at 3.85 Å) and 4 Ba (2 at 4.33 and 2 at 4.43 Å)", "Ga": "1 Al at 2.48 Å, 2 Sn at 2.77 Å and 6 Ba (2 at 3.60 and 4 at 3.70 Å)", "Al": "1 Ga at 2.48 Å, 2 Sn at 2.76 Å and 6 Ba (2 at 3.64 and 4 at 3.72 Å)", "Sn1": "2 Ga at 2.77 Å (112° apart) and 7 Ba (4 at 3.61, 1 at 3.76 and 2 at 3.80 Å)", "Sn2": "2 Al at 2.76 Å (113° apart) and 7 Ba (4 at 3.63, 1 at 3.81 and 2 at 3.85 Å)"}, "lowest_mixture_of_other_formulas": [{"formula": "Ba3Al2Sn2", "space_group": "Immm", "share_of_atoms": 0.5, "formation_energy_eV_per_atom": -0.641, "structure_is_from": "the Materials Project"}, {"formula": "Ba3Ga2Sn2", "space_group": "Immm", "share_of_atoms": 0.5, "formation_energy_eV_per_atom": -0.739, "structure_is_by_analogy": true}], "energy_above_that_mixture_meV_per_atom": -4}, "structure": {"cell": {"a": 4.6, "b": 5.26, "c": 20.575}, "sites": [["Ba", "2a", 0, 0, 0], ["Ba", "2a", 0, 0, 0.3622], ["Ba", "2b", 0, 0.5, 0.6783], ["Ga", "2b", 0, 0.5, 0.1197], ["Al", "2b", 0, 0.5, 0.2402], ["Sn", "2a", 0, 0, 0.5448], ["Sn", "2a", 0, 0, 0.8147]], "relaxed_in": "r²SCAN", "before_relaxation": {"source": "a calculated one from the Open Quantum Materials Database", "space_group": "Imm2", "cell": {"a": 4.632, "b": 5.24, "c": 20.718}, "sites": [["Ba", "2a", 0, 0, 0], ["Ba", "2a", 0, 0, 0.362], ["Ba", "2b", 0, 0.5, 0.6808], ["Ga", "2b", 0, 0.5, 0.1206], ["Al", "2b", 0, 0.5, 0.2413], ["Sn", "2a", 0, 0, 0.5454], ["Sn", "2a", 0, 0, 0.8163]]}}, "notes_on_the_results": {"notes": ["The formation energy is relative to bcc Ba, α-Ga, fcc Al and grey Sn.", "The relaxed crystal is itself among the listed phases, one from OQMD.", "No moments survive from a start with parallel spins."]}, "run_times": {"relaxation_and_ground_state": ["The learned potential PET-MAD, first guess at the structure, which DFT may not use (7 atoms): 12 s on 4 vCPUs (AMD EPYC).", "r²SCAN single point, 3 runs (7 atoms): from 10 s (128 k-points, light settings) to 21 s (128 k-points, spin-polarised, light settings) on 4 vCPUs (AMD EPYC), summing to 46 s.", "r²SCAN relaxation, 2 runs (7 atoms): 16 s (160 k-points, 6 steps) and 22 s (392 k-points, 5 steps) on 16 vCPUs (AMD EPYC).", "r²SCAN single point with band energies (7 atoms, 240 k-points, bands at 220 k-points): 22 s on 16 vCPUs (AMD EPYC).", "r²SCAN single point with density of states (7 atoms, 144 k-points, 1,152-point k-mesh for the density of states): 12 s on 16 vCPUs (AMD EPYC).", "r²SCAN+SOC single point with density of states (7 atoms, 144 k-points, 1,152-point k-mesh for the density of states): 48 s on 16 vCPUs (AMD EPYC).", "Together these used 36 vCPU-minutes."]}}